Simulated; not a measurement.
{"material": "amorphous Si₂Ta₂O₉ on Ge", "family": "amorphous insulators on silicon, germanium and other cubic channels", "design": {"channel": "Ge", "host": "Si", "guest": "Ta", "share": 0.5, "nitrogen": 0}, "what": "one cell of amorphous Si₂Ta₂O₉", "formula": "Ta16O72Si16", "method": "Quenched from the melt with the learned potential PET-MAD, which also gave the vibrations, and relaxed with its cell in r²SCAN (our DFT code). The gap with vibrations is from one snapshot, so its difference from the gap at rest is noisy. A gap is at Γ. It passes over one filled level for every 20 anions, and up to as many empty ones that are spread over fewer than ten atoms. The optical permittivity is from r²SCAN in VASP.", "check_against_measurements": {"summary": "This method failed its check, against internal photoemission from one group on 12 channels and photoemission from seven groups on silicon. Between channels, a change in the insulator's conduction edge over the channel's valence edge was 0.68 eV off (root mean square), where 0.5 was allowed and predicting no change gives 0.70. A change of insulator was 0.69 eV off for electrons, against 0.64, and 0.87 for holes, against 0.92. Without silica, both were about twice as far off as predicting no change. Against internal photoemission, the conduction edges of insulators other than silica lay 0.5 eV too low on silicon, on average, and 0.5 eV too high on germanium. Barriers for holes were 0.7 eV too high on average, and Al₂O₃'s and HfO₂'s on silicon 0.9 to 2.3 eV too high. Nine of the alloy channels weren't compared, SiGe among them. The channel's gap, which the barrier for electrons subtracts, is unchecked, as are the density, the permittivity and the bonds.", "properties": {}}, "caveats": ["By our own rule, a cell is partly crystallised if its cations' strongest Bragg peak is over half a perfect crystal's. Glassy ones have 0.15 to 0.4 of it, and some lie between.", "The hybrid's gaps of these glasses can miss those of real films by about 2 eV either way. Silica's is 9.9 eV against a measured 8.9 (Afanas'ev and Stesmans, 2000)."], "quench_ps": 13.8, "partly_crystallised": false, "density_g_cm3": 4.654, "optical_permittivity_zz": 2.95, "gap_ev": {"r2scan": 4.39, "hse06": 5.497, "dielectric_dependent_pbe0": 7.126, "dielectric_dependent_pbe0_with_vibrations": 6.764}, "cations": {"Si": {"anions_around": 4.0, "median_bond_angstrom": 1.624}, "Ta": {"anions_around": 5.5, "median_bond_angstrom": 1.935}}, "largest_force_left_ev_angstrom": 0.045, "structure_from_learned_potential": {"lattice_angstrom": [[11.727, 0.0, 0.0], [0.0, 11.727, 0.0], [0.0, 0.0, 11.727]], "sites_fractional": [["O", 0.1274, 0.7604, 0.0421], ["Si", 0.8528, 0.1553, 0.3335], ["Ta", 0.35, 0.4772, 0.7973], ["Si", 0.9531, 0.4456, 0.0102], ["O", 0.9745, 0.8276, 0.9005], ["O", 0.891, 0.394, 0.5431], ["O", 0.1639, 0.1061, 0.4597], ["Si", 0.8176, 0.0073, 0.135], ["Si", 0.131, 0.0878, 0.7399], ["O", 0.2226, 0.3611, 0.1192], ["O", 0.2455, 0.5401, 0.6895], ["O", 0.6367, 0.4257, 0.4932], ["Si", 0.8082, 0.0754, 0.8753], ["Ta", 0.2287, 0.2646, 0.9925], ["O", 0.5067, 0.7898, 0.9344], ["O", 0.6938, 0.8761, 0.3345], ["O", 0.8871, 0.7748, 0.3594], ["O", 0.4798, 0.9987, 0.9832], ["Ta", 0.1393, 0.6556, 0.6437], ["O", 0.0225, 0.3345, 0.9595], ["Ta", 0.5643, 0.9377, 0.8559], ["Si", 0.7857, 0.7982, 0.2662], ["O", 0.4577, 0.6285, 0.7708], ["O", 0.3622, 0.4761, 0.313], ["O", 0.2519, 0.7153, 0.5463], ["O", 0.8714, 0.9922, 0.7871], ["O", 0.9964, 0.6625, 0.2066], ["O", 0.8412, 0.0432, 0.007], ["O", 0.9914, 0.9442, 0.4931], ["Si", 0.7782, 0.5431, 0.835], ["O", 0.8355, 0.8709, 0.1592], ["O", 0.8581, 0.6263, 0.506], ["Ta", 0.5197, 0.6343, 0.947], ["O", 0.5606, 0.6114, 0.1035], ["O", 0.8453, 0.4662, 0.9287], ["O", 0.261, 0.1162, 0.7008], ["O", 0.2018, 0.5901, 0.1579], ["Si", 0.3636, 0.031, 0.6564], ["O", 0.3043, 0.9063, 0.6362], ["O", 0.3331, 0.1845, 0.3399], ["O", 0.2992, 0.8956, 0.4082], ["O", 0.0383, 0.1054, 0.6389], ["Ta", 0.8488, 0.8264, 0.7967], ["O", 0.4475, 0.57, 0.5441], ["O", 0.4599, 0.7891, 0.5232], ["O", 0.8412, 0.66, 0.8072], ["Si", 0.0354, 0.0758, 0.5037], ["O", 0.7662, 0.4695, 0.7179], ["O", 0.3926, 0.5375, 0.9507], ["Si", 0.3276, 0.8273, 0.5244], ["O", 0.5682, 0.8289, 0.7243], ["O", 0.9183, 0.4084, 0.1375], ["Ta", 0.481, 0.4649, 0.4423], ["O", 0.2527, 0.3608, 0.8654], ["O", 0.8056, 0.8343, 0.6312], ["O", 0.343, 0.0027, 0.1993], ["O", 0.7045, 0.457, 0.1886], ["O", 0.739, 0.0934, 0.384], ["O", 0.4612, 0.0188, 0.7527], ["Si", 0.0882, 0.647, 0.103], ["O", 0.1242, 0.9641, 0.7952], ["O", 0.1824, 0.1156, 0.037], ["O", 0.0961, 0.1818, 0.8373], ["O", 0.6531, 0.5694, 0.8869], ["O", 0.1063, 0.5263, 0.3511], ["Ta", 0.2221, 0.4602, 0.2505], ["Ta", 0.9246, 0.8012, 0.5323], ["Ta", 0.9743, 0.6137, 0.3608], ["Ta", 0.2357, 0.2603, 0.4566], ["O", 0.0406, 0.5289, 0.6234], ["O", 0.1785, 0.7219, 0.7947], ["Si", 0.0126, 0.3941, 0.6116], ["O", 0.7181, 0.8527, 0.8801], ["O", 0.6634, 0.6315, 0.604], ["Si", 0.6601, 0.0078, 0.3094], ["O", 0.8622, 0.203, 0.8576], ["Si", 0.8237, 0.4071, 0.2376], ["O", 0.4528, 0.393, 0.7327], ["O", 0.3984, 0.0727, 0.5285], ["O", 0.8643, 0.4946, 0.3362], ["Si", 0.9837, 0.2642, 0.8435], ["O", 0.1211, 0.3249, 0.559], ["O", 0.0348, 0.5555, 0.0128], ["Ta", 0.528, 0.7002, 0.6431], ["O", 0.3711, 0.3465, 0.4904], ["O", 0.817, 0.2815, 0.2915], ["O", 0.5617, 0.5568, 0.3274], ["O", 0.1668, 0.3262, 0.3348], ["O", 0.8965, 0.0809, 0.2239], ["O", 0.671, 0.0648, 0.8578], ["Ta", 0.3739, 0.0353, 0.3635], ["O", 0.5291, 0.0246, 0.3389], ["O", 0.372, 0.2006, 0.0054], ["O", 0.948, 0.1568, 0.4328], ["Ta", 0.7649, 0.5008, 0.5607], ["Ta", 0.1356, 0.8359, 0.8954], ["Si", 0.6357, 0.5766, 0.214], ["O", 0.9839, 0.3484, 0.7378], ["O", 0.2649, 0.9149, 0.9651], ["O", 0.6859, 0.0334, 0.1751], ["O", 0.0073, 0.7685, 0.67], ["O", 0.0541, 0.7006, 0.4777], ["O", 0.7299, 0.6785, 0.2299], ["Ta", 0.3336, 0.0355, 0.0445]]}, "structure_after_r2scan": {"lattice_angstrom": [[11.605, -0.136, 0.054], [-0.136, 11.847, -0.002], [0.054, -0.002, 11.67]], "sites_fractional": [["O", 0.1314, 0.7573, 0.0391], ["Si", 0.8519, 0.1583, 0.3345], ["Ta", 0.3491, 0.4792, 0.7957], ["Si", 0.9506, 0.4446, 0.01], ["O", 0.9712, 0.8245, 0.9036], ["O", 0.8882, 0.3931, 0.5432], ["O", 0.1649, 0.1077, 0.4598], ["Si", 0.825, 0.0086, 0.1357], ["Si", 0.1299, 0.0873, 0.7412], ["O", 0.2218, 0.3595, 0.1138], ["O", 0.2439, 0.5405, 0.6892], ["O", 0.6344, 0.4274, 0.4922], ["Si", 0.8116, 0.0703, 0.8757], ["Ta", 0.222, 0.2627, 0.9876], ["O", 0.5002, 0.79, 0.9378], ["O", 0.6967, 0.8736, 0.3334], ["O", 0.8911, 0.7736, 0.3598], ["O", 0.4766, 0.999, 0.9879], ["Ta", 0.1408, 0.6555, 0.6429], ["O", 0.018, 0.3333, 0.9599], ["Ta", 0.5607, 0.9353, 0.8609], ["Si", 0.7917, 0.7993, 0.2656], ["O", 0.4557, 0.6316, 0.7706], ["O", 0.3648, 0.4752, 0.3079], ["O", 0.2571, 0.7139, 0.5458], ["O", 0.8716, 0.987, 0.786], ["O", 0.9999, 0.6608, 0.2054], ["O", 0.8509, 0.0419, 0.0063], ["O", 0.9913, 0.9461, 0.4943], ["Si", 0.7752, 0.541, 0.8361], ["O", 0.8469, 0.8752, 0.1619], ["O", 0.8602, 0.627, 0.5082], ["Ta", 0.5174, 0.6355, 0.9489], ["O", 0.5615, 0.6135, 0.1045], ["O", 0.8415, 0.4654, 0.9301], ["O", 0.2629, 0.1131, 0.7029], ["O", 0.2056, 0.5873, 0.1533], ["Si", 0.3653, 0.0287, 0.6588], ["O", 0.3047, 0.9043, 0.6386], ["O", 0.3405, 0.1871, 0.3453], ["O", 0.2972, 0.8968, 0.4107], ["O", 0.0379, 0.1081, 0.6405], ["Ta", 0.8451, 0.8229, 0.7991], ["O", 0.4459, 0.5745, 0.5428], ["O", 0.4648, 0.7942, 0.5224], ["O", 0.8406, 0.6577, 0.8075], ["Si", 0.0339, 0.0776, 0.5047], ["O", 0.7637, 0.4677, 0.7187], ["O", 0.3902, 0.5367, 0.9517], ["Si", 0.3309, 0.8287, 0.5249], ["O", 0.569, 0.8294, 0.7264], ["O", 0.9163, 0.4097, 0.1392], ["Ta", 0.4809, 0.4697, 0.4417], ["O", 0.2488, 0.3626, 0.8628], ["O", 0.8056, 0.8295, 0.6321], ["O", 0.3341, 0.0089, 0.2016], ["O", 0.7019, 0.4585, 0.1915], ["O", 0.7371, 0.0913, 0.3824], ["O", 0.4615, 0.0166, 0.7567], ["Si", 0.0919, 0.6437, 0.1004], ["O", 0.1183, 0.9644, 0.7948], ["O", 0.1751, 0.1162, 0.0406], ["O", 0.0977, 0.1836, 0.8385], ["O", 0.6491, 0.568, 0.8874], ["O", 0.1063, 0.5231, 0.3474], ["Ta", 0.2236, 0.4581, 0.2457], ["Ta", 0.9271, 0.8004, 0.5331], ["Ta", 0.9776, 0.6136, 0.3606], ["Ta", 0.2349, 0.2634, 0.4539], ["O", 0.0387, 0.5295, 0.6215], ["O", 0.1802, 0.723, 0.7933], ["Si", 0.0109, 0.3952, 0.6102], ["O", 0.7161, 0.8479, 0.886], ["O", 0.6638, 0.6305, 0.6069], ["Si", 0.6608, 0.0027, 0.3072], ["O", 0.8624, 0.1982, 0.8528], ["Si", 0.8206, 0.4083, 0.2409], ["O", 0.4528, 0.3979, 0.7306], ["O", 0.4038, 0.0696, 0.531], ["O", 0.8611, 0.496, 0.34], ["Si", 0.9837, 0.2639, 0.8421], ["O", 0.1185, 0.3274, 0.5556], ["O", 0.0357, 0.5534, 0.0098], ["Ta", 0.5292, 0.7024, 0.6418], ["O", 0.3696, 0.3514, 0.4916], ["O", 0.8141, 0.2832, 0.295], ["O", 0.564, 0.5652, 0.3294], ["O", 0.1668, 0.3234, 0.3298], ["O", 0.8999, 0.0889, 0.2233], ["O", 0.6728, 0.0586, 0.8634], ["Ta", 0.3729, 0.0369, 0.3658], ["O", 0.5276, 0.0166, 0.3345], ["O", 0.3664, 0.1992, 0.9953], ["O", 0.9468, 0.1576, 0.435], ["Ta", 0.7646, 0.5011, 0.5611], ["Ta", 0.1335, 0.8354, 0.8936], ["Si", 0.6383, 0.5797, 0.2136], ["O", 0.9862, 0.3492, 0.7381], ["O", 0.2607, 0.9203, 0.9625], ["O", 0.6901, 0.0278, 0.1725], ["O", 0.0101, 0.7677, 0.6691], ["O", 0.0588, 0.7014, 0.4754], ["O", 0.737, 0.68, 0.2249], ["Ta", 0.3281, 0.0395, 0.0458]]}, "run_times": ["r²SCAN and HSE06 on the channel's crystal in our DFT code (8 atoms): 44 s on 16 vCPUs (Intel Xeon).", "melt, quench and vibrations of the glass with PET-MAD, 6 runs (104 atoms): 1,718 to 2,191 s each on 4 vCPUs (AMD EPYC).", "r²SCAN relaxation of the glass in our DFT code, 6 runs (104 atoms): 182 to 539 s each on 16 vCPUs (AMD EPYC, Intel Xeon).", "levels of the glass in our DFT code, once with HSE06 and twice with dielectric-dependent PBE0, 6 runs (104 atoms): 229 to 577 s each on 16 vCPUs (AMD EPYC, Intel Xeon).", "melt and quench of the insulator on the channel with PET-MAD, 10 runs (234 atoms): 741 to 1,506 s each on 16 vCPUs (AMD EPYC, Intel Xeon).", "r²SCAN relaxation of the stack in our DFT code, 10 runs (234 atoms): 200 to 891 s each on 16 vCPUs (AMD EPYC, Intel Xeon)."]}